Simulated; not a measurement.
{"formula": "PbCuAsS3", "space_group": "Pmn2_1", "property": "relaxed structure and ground state", "method": {"name": "r²SCAN+D3", "program": "dft", "in_general": "The crystal is relaxed with density functional theory in a plane-wave PAW code, using r²SCAN+D3, with spin. That is r²SCAN, a meta-GGA functional, with the D3(BJ) correction for dispersion forces. DFT starts from a learned potential's guess (PET-MAD or PET-OMat) where that lies near the starting structure, and from the starting structure too where the guess goes far. A few collinear magnetic orders are tried wherever a moment survives, and the relaxation keeps the starting symmetry unless such an order lowers it. All this is at 0 K, for perfectly ordered crystals, without zero-point energy, spin–orbit coupling or a Hubbard U. D3 adds an attraction between pairs of atoms, whose strength goes by their elements and their numbers of neighbours. It is used with Becke–Johnson damping and without its three-body term. D4 has one, but its pair terms differ too, since they depend on charges and have other fitted numbers. In the binding between layers, chains or molecules, that difference outweighed the triples in about half of 38 crystals that we compared. For some elements the pairs' strength can change abruptly with the number of neighbours, which put steps of up to 75 meV per atom in the energies of their measured crystals as we scaled the cells. Such steps turned up with Cr, Mn, Fe, Co, Ni, Ge, Mo, Tc, Ru, Pd, In, Sn, W, Re, Tl and Pb, though seldom with some of them.", "caveats": ["Spin–orbit coupling, which is left out, may narrow or close this gap. In our tests on 186 insulators with lead, pooled over methods from PBE and r²SCAN to hybrids and G₀W₀, it took 0.3 eV off the gap in the median, and up to 1.4."]}, "notes": ["The dispersion term of r²SCAN+D3 can change abruptly with an atom's number of neighbours. As we scaled measured crystals' cells, this put steps of up to 6 meV per atom in the energies of some with Pb. We didn't check this crystal or its elements' references for such a step. One could make its cell and energy wrong."], "values": {"volume_Å3_per_atom": 22.33, "density_g_per_cm3": 5.48, "formation_energy_eV_per_atom": -0.394, "band_gap_eV": 1.05, "least_direct_gap_eV": 1.05, "magnetic_order": "none"}, "structure": {"cell": {"a": 7.59, "b": 8.051, "c": 8.77}, "sites": [["Pb", "2a", 0, 0.0555, 0], ["Pb", "2a", 0, 0.4192, 0.3063], ["Cu", "4b", 0.2407, 0.2244, 0.7349], ["As", "2a", 0, 0.0022, 0.4678], ["As", "2a", 0, 0.5653, 0.8823], ["S", "2a", 0, 0.2505, 0.588], ["S", "2a", 0, 0.7203, 0.1023], ["S", "4b", 0.2253, 0.0539, 0.3028], ["S", "4b", 0.2293, 0.3948, 0.9457]], "relaxed_in": "r²SCAN+D3", "starting_structure": "a measured one from the Crystallography Open Database", "before_relaxation": {"space_group": "Pmn2_1", "cell": {"a": 7.634, "b": 8.076, "c": 8.737}, "sites": [["Pb", "2a", 0, 0.0537, 0], ["Pb", "2a", 0, 0.421, 0.3134], ["Cu", "4b", 0.2411, 0.2257, 0.7348], ["As", "2a", 0, 0.0041, 0.4646], ["As", "2a", 0, 0.5632, 0.8809], ["S", "2a", 0, 0.2515, 0.5863], ["S", "2a", 0, 0.722, 0.0997], ["S", "4b", 0.2247, 0.0587, 0.3013], ["S", "4b", 0.2294, 0.3958, 0.9507]]}}, "measured": ["Measured at an unlisted temperature: a = 7.634 Å, b = 8.076 Å and c = 8.737 Å (Edenharter et al., Zeitschrift für Kristallographie 131, 397, 1970; COD 9008199). The relaxed volume is 0.5% smaller. In the measured cell, the relaxed fractional coordinates put every atom within 0.06 Å of its measured place."], "notes_on_the_results": {"notes": ["Relaxed PbCuAsS₃: space group Pmn2_1, 24 atoms in the primitive cell, 22.33 Å³ per atom, 5.48 g/cm³", "Neighbours: Pb1 has 7 S at 2.84 to 3.27 Å and 2 Cu at 3.25 Å. Pb2 has 6 S (3 at 2.82, 1 at 3.01 and 2 at 3.40 Å) [2 more S at 3.61 Å]. Cu has 4 S (1 at 2.24, 1 at 2.30 and 2 at 2.33 Å) and 1 Pb at 3.25 Å [CuS₄ tetrahedron, angles 103 to 113°]. As1 and As2 have 3 S at 2.26 to 2.30 Å [AsS₃ trigonal pyramid]. S1 has 2 Cu at 2.24 Å, 1 As at 2.26 Å and 1 Pb at 2.82 Å. S2 has 1 As at 2.30 Å, 2 Cu at 2.33 Å and 2 Pb at 2.84 and 3.01 Å. S3 has 1 As at 2.28 Å, 1 Cu at 2.33 Å (As–S–Cu 94°) and 3 Pb (1 at 2.85, 1 at 3.16 and 1 at 3.40 Å). S4 has 1 As at 2.29 Å, 1 Cu at 2.30 Å (As–S–Cu 101°) and 2 Pb at 2.82 and 3.27 Å. The shortest Pb–As distance is 3.64 Å, Cu–Cu 3.65 Å and Pb–Pb 3.97 Å.", "Formation energy: −0.394 eV per atom, from fcc Pb (space group Fm-3m), fcc Cu (space group Fm-3m), grey As (space group R-3m) and orthorhombic S₈ (space group Fddd).", "Magnetism: no moments survive from a start with parallel spins.", "Band gap (r²SCAN+D3): 1.05 eV, direct, at Γ. Spin–orbit coupling, which is left out, may narrow or close this gap. In our tests on 186 insulators with lead, pooled over methods from PBE and r²SCAN to hybrids and G₀W₀, it took 0.3 eV off the gap in the median, and up to 1.4."]}, "run_times": {"this_calculation": ["The learned potential PET-MAD, first guess at the structure, which DFT may not use (24 atoms): 19 s on 4 vCPUs (AMD EPYC).", "r²SCAN+D3 single point (24 atoms, 3×3×3 k-mesh, spin-polarised): 97 s on 4 vCPUs (AMD EPYC).", "r²SCAN+D3 single point (24 atoms, 96 k-points): 18 s on 16 vCPUs (AMD EPYC).", "r²SCAN+D3 relaxation (24 atoms, 3×3×3 k-mesh, 8 steps): 53 s on 16 vCPUs (AMD EPYC).", "r²SCAN+D3 single point with band energies (24 atoms, 3×3×3 k-mesh, bands at 42 k-points): 25 s on 16 vCPUs (AMD EPYC).", "r²SCAN+D3 single point with band energies, 2 runs (24 atoms, 3×3×3 k-mesh): 27 s (bands at 4 k-points) and 45 s (bands at 7 k-points) on 4 vCPUs (AMD EPYC).", "s-dftd3, D3 dispersion energies at several volumes (24 atoms): 1 s on 4 vCPUs (Intel Xeon).", "Together these used 38 vCPU-minutes."]}}